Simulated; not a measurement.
{"formula": "V6WAl", "space_group": "Amm2", "property": "orbital make-up of the electronic states", "method": {"name": "r²SCAN, with Löwdin's projections of the states", "program": "our DFT code", "known_error": "In our tests on 61 crystals, our DFT code and VASP agreed within 0.05 eV on a centre and 1 point on a share nine times in ten, but another choice of orbitals often changes a share by 10 to 60% of itself, and typically moves a centre by 0.1 eV, or by 0.3 for an early metal's d and 0.7 for a metal's p."}, "notes": ["Our DFT code projects the states on free atoms' orbitals, made orthogonal by Löwdin's method, and our own script averages over energy, so counts and shares are approximate.", "A shell's centre is the mean energy of the middle 80% of its filled states, over all its element's atoms, and its marks are the means around their 10% and 90% points. Its count includes its share of the bonds, so a formally empty shell has one too.", "Energies are from the Fermi level, and states are counted down to −17 eV. A shell may have gaps between its marks, so its centre is a mean and needn't be a level. Weight in a distant band can pull a mark far out, and the centre too.", "Densities of states are of both spins, and are converged to about 5%, except beside narrow peaks and in dips. Those at the Fermi level are averaged over about 0.1 eV, so beside a steep edge they take in its tail.", "The rest of the states lies in shells that aren't named, such as most elements' outer s, or in no orbital, as between the atoms. Most metals' empty p shells aren't projected on, so their neighbours' counts and shares take in part of that weight.", "These states are calculated without spin–orbit coupling, which would split W 5d."], "caution": "The crystal's structure or ground state is in some doubt; see the notes after the results.", "structure": {"cell": {"a": 4.228, "b": 6.063, "c": 8.588}, "sites": [["V", "2a", 0, 0, 0], ["V", "2b", 0.5, 0, 0.256], ["V", "4d", 0, 0.2286, 0.2575], ["V", "4e", 0.5, 0.2471, 0.0073], ["W", "2a", 0, 0, 0.5164], ["Al", "2b", 0.5, 0, 0.7571]], "relaxed_in": "r²SCAN", "starting_structure": "a calculated one from the Alexandria database"}, "values": {"filled_shells": {"V 3d": {"electrons_per_atom": 4.0, "centre_eV": -1.41, "lower_mark_eV": -3.2, "upper_mark_eV": -0.3}, "W 5d": {"electrons_per_atom": 5.1, "centre_eV": -2.24, "lower_mark_eV": -3.8, "upper_mark_eV": -0.8}, "Al 3p": {"electrons_per_atom": 2.6, "centre_eV": -2.77, "lower_mark_eV": -5.0, "upper_mark_eV": -0.7}}, "states_at_the_fermi_level_per_eV_per_atom": 1.21, "mean_states_per_eV_per_atom_in_ranges_from_the_fermi_level": {"−1.5 to 0 eV": 1.46, "−0.3 to 0 eV": 1.3, "0 to 0.3 eV": 0.9, "0 to 1.5 eV": 0.77}, "shares_at_the_fermi_level_percent": {"V 3d": 78, "W 5d": 5, "Al 3p": 3, "the rest": 13}, "states_at_the_fermi_level_per_eV_per_atom_of_its_element": {"V 3d": 1.26, "W 5d": 0.52, "Al 3p": 0.33}}, "ground_state": {"method": "r²SCAN", "program": "our DFT code", "energy_above_hull_meV_per_atom": 48, "magnetic_order": "ferromagnetic", "kind_of_order_is_decided_in_this_method": false}, "notes_on_the_results": {"notes": ["Within 1.5 eV of the Fermi level the density of states, per eV and atom and averaged over about 0.1 eV, is highest (1.73) at −0.65 eV. It stays above half of that from −1.93 to +0.18 eV, which reaches beyond those 1.5 eV. Within 1.5 eV of the Fermi level it is lowest (0.45) at +0.45 eV.", "The remaining notes are on the crystal's structure and ground state.", "The magnetic order is undecided, since the lowest states are too close to rank with confidence. DFT often gives a metal weak moments that the real one lacks, so this one's may not be real."]}, "run_times": {"this_property": ["Our DFT code, r²SCAN single point with density of states (8 atoms, 441 k-points, 2,704-point k-mesh for the density of states, spin-polarised): 1.9 min on 16 vCPUs (AMD EPYC)."]}}